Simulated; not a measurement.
{"formula": "NiSn4", "space_group": "Ccce", "property": "Mössbauer parameters", "of": {"nucleus": "119Sn"}, "method": {"name": "r²SCAN", "program": "dft", "known_error": "In our tests its isomer shifts missed 27 measured ones by 0.12 mm/s on average, and its splittings were typically a quarter off, and too large for tin(II)."}, "notes": ["The parameters are for atoms at rest. Velocities are for the γ ray of 23.87 keV. The splitting has the sign of eQVzz, for the excited level's tabulated quadrupole moment Q of −132 mb (Stone, IAEA, INDC(NDS)-0833, 2021).", "The isomer shift is against CaSnO₃ or SnO₂, from the density at the nucleus by a straight line that is fitted to the measured shifts of 27 sites. How well it ranks similar crystals hasn't been tested.", "Spin–orbit coupling is left out, which can move the gradients at and beside Sn. In our tests it moved some heavy elements' by next to nothing, and Bi's in Bi₂Se₃ by over half.", "Where the asymmetry is near 1, the signs and Vzz's axis say little.", "The remaining notes are on the crystal's structure and ground state.", "r²SCAN puts grey tin, the reference for Sn, about 0.1 eV per atom too far below white tin, the metal (against the real difference in Mehl et al., arXiv:2010.07168). So a metal's formation energy can be about 0.1 eV too high for each Sn atom, as our fit to measured intermetallics also finds, with a wide scatter. That changes its energy above the hull only where elemental Sn is a competing phase."], "values": {"sites": {"Sn": {"isomer_shift_mm_per_s": 2.43, "quadrupole_splitting_mm_per_s": -0.73, "Vzz_1e21_V_per_m2": 7.97, "asymmetry": 0.84, "Vzz_axis": "at 85° to its shortest bond (to Ni)"}}}, "structure": {"origin_choice": 2, "cell": {"a": 6.247, "b": 11.709, "c": 6.242}, "sites": [["Ni", "4a", 0, 0.25, 0.25], ["Sn", "16i", 0.1863, 0.1251, 0.565]], "relaxed_in": "r²SCAN", "starting_structure": "a calculated one from the Open Quantum Materials Database"}, "ground_state": {"method": "r²SCAN", "program": "dft", "energy_above_hull_meV_per_atom": 83, "magnetic_order": "none"}, "notes_on_the_results": {"notes": ["By Löwdin's projections, Sn's valence shell holds 1.57 s and 2.50 p electrons, of which the p orbital along the axis of Vzz holds 0.77 electrons, and the two across it 0.86 each on average. These counts move charge from anions to cations, so they compare only between sites with like neighbours, and to about 0.03 electron. In our tests an imbalance of under 0.2 electron followed the gradient poorly. In a few test crystals an s electron was worth about +3.6 mm/s of shift, and a p electron −0.4."]}, "run_times": {"this_property": ["r²SCAN single point with electric field gradients, 2 runs (10 atoms): 18 s (800 k-points) and 33 s (1,800 k-points) on 16 vCPUs (AMD EPYC).", "r²SCAN single point (10 atoms, 448 k-points): 40 s on 4 vCPUs (AMD EPYC).", "Together these used 16 vCPU-minutes."]}}